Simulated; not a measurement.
{"formula": "Ag3TeSe", "space_group": "R-3m", "property": "relaxed structure and formation energy", "method": {"name": "r²SCAN+rVV10", "program": "dft"}, "notes": ["DFT took every step of the relaxation. No distortion of lower symmetry was looked for, except any that an order of spins or orbitals brings, so the crystal may be unstable against one.", "The values with spin–orbit coupling rest on a further run, with no atom moved. All the others leave it out.", "The hull is built from a list of measured and predicted phases of these elements, in the same method. Most of those were relaxed by a learned potential and then loosely by DFT, which in a few left the potential's cell as it was.", "In our tests the cohesive energies of 22 transition metals missed by 0.4 eV per atom on average, and a compound carries its elements' errors in proportion.", "The formation energy is relative to fcc Ag, trigonal Te and trigonal Se.", "r²SCAN+rVV10 puts Cu's and Ag's filled d levels too high, so such a compound's gap is typically 0.6 to 1.1 eV too narrow, and can close."], "caution": "Some of these results are doubtful; see the notes after them.", "values": {"formation_energy_eV_per_atom": 0.07, "energy_above_hull_meV_per_atom": 169, "cohesive_energy_eV_per_atom": 2.87, "band_gap_eV": 0.0, "states_at_fermi_level_per_eV_per_atom": 0.012, "unenhanced_sommerfeld_coefficient_mJ_per_K2_per_mol_of_atoms": 0.03, "density_g_per_cm3": 6.47, "volume_Å3_per_atom": 27.22, "magnetic_order": "none", "formation_energy_with_spin_orbit_eV_per_atom": 0.076, "band_gap_with_spin_orbit_eV": 0.0, "states_at_fermi_level_with_spin_orbit_per_eV_per_atom": 0.013, "dimensions_of_bonding": 3, "is_polar": false, "nearest_neighbours_Å": {"Ag–Se": 2.47, "Ag–Te": 2.61}, "neighbours": {"Ag": "1 Se at 2.47 Å, 1 Te at 2.61 Å (Se–Ag–Te 169°) and 2 Ag at 3.00 Å [1 more Te at 3.79 Å]", "Te": "3 Ag at 2.61 Å and 1 Se at 2.89 Å", "Se": "3 Ag at 2.47 Å and 1 Te at 2.89 Å"}, "lowest_mixture_of_other_formulas": [{"formula": "Ag2Se", "space_group": "P2_12_12_1", "share_of_atoms": 0.6, "formation_energy_eV_per_atom": -0.125, "structure_is_from": "the Materials Project"}, {"formula": "Ag2Te", "space_group": "P2_1/c", "share_of_atoms": 0.3, "formation_energy_eV_per_atom": -0.081, "structure_is_from": "the Materials Project"}, {"formula": "Te", "share_of_atoms": 0.1}], "energy_above_that_mixture_meV_per_atom": 169, "lower_form_from_a_second_start": {"space_group": "R-3m", "cell": {"a": 8.262, "c": 13.66}, "sites": [["Ag", "18h", 0.1501, 0.8499, 0.0733], ["Te", "6c", 0, 0, 0.3862], ["Se", "6c", 0, 0, 0.1629]]}}, "structure": {"cell": {"a": 8.236, "c": 13.9}, "sites": [["Ag", "18h", 0.1677, 0.8323, 0.1002], ["Te", "6c", 0, 0, 0.3532], ["Se", "6c", 0, 0, 0.145]], "relaxed_in": "r²SCAN+rVV10", "before_relaxation": {"source": "a calculated one from the Alexandria database", "space_group": "R-3m", "cell": {"a": 8.386, "c": 14.187}, "sites": [["Ag", "18h", 0.1658, 0.8342, 0.1007], ["Te", "6c", 0, 0, 0.3587], ["Se", "6c", 0, 0, 0.1511]]}}, "notes_on_the_results": {"notes": ["The states at the Fermi level are averaged over about 0.1 eV. The mesh of k-points doesn't resolve so few, so they and the Sommerfeld coefficient are only rough.", "Started from a learned potential's guess instead, DFT relaxes the crystal into another form, with space group R-3m and 26.92 Å³ per atom, which is 16 meV per atom lower.", "Neighbours in that form: Ag has 1 Se at 2.47 Å, 1 Te at 2.64 Å and 2 Ag at 2.94 Å [1 more Te at 3.86 Å]. Te has 3 Ag at 2.64 Å, 1 Se at 3.05 Å and 1 Te at 3.11 Å. Se has 3 Ag at 2.47 Å and 1 Te at 3.05 Å.", "The other values and the later notes are of the crystal, and not of that form.", "Another structure of this formula, one from Alexandria in space group R32, lies 121 meV per atom below the crystal. That structure has a formation energy of −0.051 eV per atom and 23.0 Å³ per atom, and is listed with 10 atoms in its primitive cell. On its own mesh of k-points, that structure's gap is zero in r²SCAN+rVV10.", "No lower state came from starting with parallel spins.", "Any gap is under 0.05 eV, as the valence and conduction bands touch or nearly do. They are at most 0.01 eV apart.", "With spin–orbit coupling it has no gap, as the valence and conduction bands touch."], "on_the_method": {"known_error": "On compounds with a large volume per atom in our tests, it missed measured formation enthalpies by 0.06 eV per atom and volumes by 1.7% on average. Its competing phases and elements may have used any of our builds. Put on one zero, their energies agreed within 0.13 meV per atom in nine of ten, but about one magnetic run in fifty ended in another state."}}, "run_times": {"relaxation_and_ground_state": ["The learned potential PET-MAD, first guess at the structure, which DFT may not use (10 atoms): 14 s on 4 vCPUs (AMD EPYC).", "r²SCAN+rVV10 single point, 8 runs (10 atoms): from 10 s (50 k-points, spin-polarised, light settings) to 21 s (6×6×6 k-mesh) on 4 vCPUs (Intel Xeon), summing to 2.2 min.", "r²SCAN+rVV10 single point, 3 runs (10 atoms): from 4 s to 12 s (both of those: 175 k-points, spin-polarised, light settings) on 16 vCPUs, summing to 25 s.", "r²SCAN+rVV10 relaxation, 2 runs (10 atoms): 10 s (80 k-points, 6 steps) and 10 s (175 k-points, 5 steps) on 16 vCPUs.", "r²SCAN+rVV10 relaxation, 2 runs (10 atoms): 14 s (50 k-points, 5 steps) and 17 s (4×4×4 k-mesh, 4 steps) on 4 vCPUs (Intel Xeon).", "r²SCAN+rVV10 single point with band energies, 3 runs (10 atoms, 175 k-points): from 9 s (bands at 33 k-points) to 41 s (bands at 319 k-points) on 16 vCPUs (Intel Xeon), summing to 66 s.", "r²SCAN+rVV10 single point with density of states (10 atoms, 80 k-points, 640-point k-mesh for the density of states): 13 s on 16 vCPUs (Intel Xeon).", "r²SCAN+rVV10+SOC single point with density of states (10 atoms, 80 k-points, 640-point k-mesh for the density of states): 35 s on 16 vCPUs (Intel Xeon).", "r²SCAN+rVV10+SOC single point with band energies (10 atoms, 80 k-points, bands at 11 k-points): 27 s on 16 vCPUs (Intel Xeon).", "Together these used 61 vCPU-minutes."]}}